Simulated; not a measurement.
{"formula": "K3Ni2F7", "space_group": "I4/mmm", "property": "effective masses", "method": {"name": "r²SCAN+U without spin–orbit coupling or phonons, as the bare bands' conductivity masses, averaged over each edge's carriers at 300 K", "program": "The DFT code and BoltzTraP2 26.3.1"}, "notes": ["A carrier's mass is the harmonic mean over directions.", "The distance to the next band is the least at one k-point, among the states within 0.1 eV of the edge.", "The moments are held in their order, which a real crystal may have lost at 300 K. Another order, even of nearly the same energy, can halve or double a heavy mass.", "Values are capped at 50 mₑ. A heavier mass is only rough, and the interpolation's noise can make it far too light.", "These masses can depend strongly on the U, and with the same U two codes differed by a quarter in one of our tests. Real carriers in such a crystal may hop as small polarons, which are left out.", "The remaining notes are on the crystal's structure and ground state.", "In our tests on five chlorides and bromides, the gap in r²SCAN with a U was up to 1.5 eV too narrow. We have tested no fluoride, whose gap may be several eV too narrow.", "r²SCAN+U can choose the wrong magnetic order, or give one to a crystal that really has none."], "caution": "Some of these results are doubtful; see the notes after them.", "values": {"electron_mass_mₑ": 4.4, "electron_masses_by_direction_mₑ": {"in the ab plane": 2.9, "along c": "over 50"}, "electron_density_of_states_mass_mₑ": 8.2, "effective_density_of_conduction_states_at_300_K_per_cm3": 5.9e+20, "distance_to_the_next_conduction_band_of_its_spin_eV": 0.0, "hole_mass_mₑ": 43, "hole_masses_by_direction_mₑ": {"in the ab plane": 30, "along c": "over 50"}, "hole_density_of_states_mass_mₑ": 38, "effective_density_of_valence_states_at_300_K_per_cm3": 5.9e+21, "distance_to_the_next_valence_band_of_its_spin_eV": 0.0}, "structure": {"cell": {"a": 4.015, "c": 21.018}, "sites": [["K", "2a", 0, 0, 0], ["K", "4e", 0, 0, 0.1845], ["Ni", "4e", 0, 0, 0.4038], ["F", "2b", 0, 0, 0.5], ["F", "4e", 0, 0, 0.3089], ["F", "8g", 0, 0.5, 0.095]], "relaxed_in": "r²SCAN+U (U = 2.4 eV on Ni)", "starting_structure": "a calculated one from the Materials Project"}, "ground_state": {"method": "r²SCAN+U", "program": "dft", "energy_above_hull_meV_per_atom": 0, "magnetic_order": "antiferromagnetic"}, "notes_on_the_results": {"notes": ["Electrons: 2.94 mₑ in the ab plane and 1300 along c, with a harmonic mean of 4.40. Their density-of-states mass, with all bands and valleys, is 8.20 mₑ. Two bands of one spin meet at the edge.", "Holes: 29.5 mₑ in the ab plane and 550 along c, with a harmonic mean of 43.1. Their density-of-states mass, with all bands and valleys, is 38.1 mₑ. Two bands of one spin meet at the edge.", "The magnetic cell is twice as large as the crystal's primitive cell. That folds the bands, so the next band can be the same one, brought from another wavevector."], "on_the_method": {"known_error": "We have no test on magnets or on bands as narrow as its electrons' and holes', whose masses depend strongly on the functional and the U, and whose real carriers often hop as small polarons."}}, "run_times": {"this_property": ["r²SCAN+U single point with band energies, 5 runs (24 atoms, 128 k-points, spin-polarised): from 11 s (bands at 1 k-point) to 76 s (bands at 320 k-points) on 16 vCPUs, summing to 3.9 min.", "BoltzTraP2, band interpolation and Boltzmann transport (24 atoms, 28 bands, 208 irreducible k-points): 9 s on 4 vCPUs (AMD EPYC).", "Together these used 63 vCPU-minutes."]}}